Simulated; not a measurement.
{"formula": "InSn2Se3", "space_group": "I4/mmm", "property": "optical response and colour of a metal", "method": {"name": "r²SCAN+rVV10", "program": "dft", "known_error": "In our tests on 21 metals, its reflectance near 633 nm missed the measured one by 4 percentage points in the median, but by 19 to 28 in copper, TiN and AuAl₂, and in an earlier test by 38 in VN."}, "notes": ["The spectrum is that of independent particles, without local fields or spin–orbit coupling. The free electrons' damping isn't calculated, but taken as 0.1 eV. The transitions between bands are smeared by 0.1 eV, and their lifetimes, which would smooth peaks and dips, are left out.", "A reflectance is a flat surface's at normal incidence, and the colour is that of its mirror reflection in daylight. They and ε are means over polarisations. The film is free-standing and has that mean ε, and the sunlight is AM1.5G. The sphere is far smaller than the wavelength, and a value for a range is a mean over photon energy.", "The lowest plasmon is taken as the first energy at which ε₁ rises through zero with an ε₂ under 2, or under 5 if that zero is sharp. The strongest peak of energy loss can lie far higher. Over 8 eV ε₁ often grazes zero, so the plasmon can be many eV wide, and another zero could have counted. Its energy hasn't been tested against measurement."], "values": {"unscreened_plasma_energy_of_free_electrons_eV": 3.39, "least_unscreened_plasma_energy_over_polarisations_eV": 2.57, "polarisation_of_plasmon_and_onset": "across c", "lowest_plasmon_eV": 15.17, "interband_onset_eV": null, "reflectance_percent": {"450 nm": 59, "550 nm": 55, "633 nm": 53, "650 nm": 53}, "permittivity_at_633_nm": {"ε1": 10, "ε2": 25}, "interband_ε2": {"0.5 eV": 6.2, "0.75 eV": 13, "1 eV": 28, "1.25 eV": 24, "1.5 eV": 24, "2 eV": 26, "3 eV": 19, "5 eV": 5.1}, "colour_CIELAB": {"L*": 79, "a*": 1, "b*": -3, "C*": 3}, "sunlight_absorbed_by_an_opaque_piece_percent": 46, "daylight_through_a_10_nm_film_percent": 17, "width_of_hyperbolic_range_eV": 0.02, "absorption_of_a_small_sphere_in_water_um2_per_um3": {"400 to 700 nm": 10, "700 to 1350 nm": 3.9}, "mean_interband_ε2_from_800_to_2500_nm": 20}, "structure": {"cell": {"a": 4.191, "c": 17.885}, "sites": [["In", "2a", 0, 0, 0], ["Sn", "4e", 0, 0, 0.3333], ["Se", "2b", 0, 0, 0.5], ["Se", "4e", 0, 0, 0.165]], "relaxed_in": "r²SCAN+rVV10", "starting_structure": "a calculated one from the Alexandria database"}, "ground_state": {"method": "r²SCAN+rVV10", "program": "dft", "energy_above_hull_meV_per_atom": 72, "magnetic_order": "none"}, "notes_on_the_results": {"notes": ["The free electrons' plasma energy is 3.39 eV (3.7 across c and 2.6 along c). The plasmon is given for light polarised across c, where the crystal conducts best. That polarisation's ε₁ first rises through zero at 0.64 eV, but with an ε₂ of 16 that is too damped to count as a plasmon. The lowest zero that is sharp, or has little loss, is the plasmon at 15.17 eV. By axis, the lowest plasmons are: none under 8 eV (a zero at 0.64 eV is too damped) across c and 7.16 eV (a zero at 0.41 eV is too damped) along c.", "Up to 8 eV, the mean ε₂ of the transitions between bands has local peaks of 29 at 1.1 eV, 27 at 2.1 eV and 5.1 at 7.4 eV. For light polarised across c, the ε₂ of the transitions between bands is already over 1 at 0.3 eV, the lowest energy that is looked at, so no onset is given. A clear window, in which it stays under 1 just above the plasmon, is looked for only where the plasmon lies under 5 eV.", "At 633 nm, depending on the polarisation, it reflects 54% across c and 51% along c, a contrast of 3 points.", "The absorption of a small sphere of it in water has no strong, clear peak between 0.5 and 5 eV, but rises to 104 μm² per μm³ by 5 eV. The sphere's plasmon needs ε₁ near −3.5 and a small ε₂.", "From 0.42 eV to 0.63 eV, ε₁ is negative for one polarisation and positive for another, and that is the widest of several such stretches. But to count as hyperbolic it has to be larger in size than ε₂ in both, and no such range is 0.05 eV wide. Within that stretch it comes nearest at 0.48 eV, where ε is −22 + 20i across c and 10 + 7.6i along c."]}, "run_times": {"this_property": ["r²SCAN+rVV10 single point with independent-particle optics (6 atoms, 512 k-points, 89 bands, k·p interpolation between the k-points): 35 s on 4 vCPUs (Intel Xeon)."]}}